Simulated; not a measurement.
{"formula": "La2ZnTiO6", "space_group": "P2_1/c", "property": "band gap under pressure", "method": {"name": "r²SCAN, from cells of slightly less and more volume with the shape and atoms relaxed, at 0 K", "program": "dft", "known_error": "In our tests of r²SCAN on nine mostly stiff crystals without moments, the gap's dE/d ln V was on average 1.0 eV from the measured one and its dE/dP 7 meV per GPa, though a soft crystal's error per GPa can be many times that."}, "notes": ["The remaining notes are on the crystal's structure and ground state.", "In a wide-gap oxide of Ti, V, Nb, Ta, Mo or W, the gap in r²SCAN is typically 0 to 15% below the measured edge of absorption, by our tests."], "caution": "Some of these results are doubtful; see the notes after them.", "values": {"gap_slope_with_pressure_meV_per_GPa": -1.9, "gap_slope_with_log_volume_eV": 0.31, "least_direct_gap_slope_with_log_volume_eV": 0.27, "hydrostatic_bulk_modulus_GPa": 164}, "structure": {"cell": {"a": 5.568, "b": 5.629, "c": 9.651, "beta": 125.17}, "sites": [["La", "4e", 0.2572, 0.0387, 0.7492], ["Zn", "2a", 0, 0, 0], ["Ti", "2d", 0.5, 0, 0.5], ["O", "4e", 0.1773, 0.0205, 0.2588], ["O", "4e", 0.2628, 0.7023, 0.0421], ["O", "4e", 0.3433, 0.2192, 0.0446]], "relaxed_in": "r²SCAN", "starting_structure": "a measured one from the Crystallography Open Database"}, "ground_state": {"method": "r²SCAN", "program": "dft", "energy_above_hull_meV_per_atom": 0, "band_gap_eV": 3.36, "magnetic_order": "none"}, "notes_on_the_results": {"notes": ["With 2% less and more volume (steps of 0.02 in ln V), and the shape and atoms relaxed, the pressure changes by +3.43 and −3.14 GPa, which is a bulk modulus of 164 GPa. Each 1% of volume changes a by 0.24%, b by 0.45% and c by 0.29%, and the angles too.", "The r²SCAN gap changes by −8 meV when squeezed and by +4 meV when stretched, so dE/d ln V is 0.31 eV and dE/dP is −1.9 meV per GPa. The two sides differ, so that slope is rough.", "The least direct gap changes by −7 meV when squeezed and by +3 meV when stretched, so its dE/d ln V is 0.27 eV and its dE/dP is −1.6 meV per GPa. The two sides differ, so that slope is rough.", "A slope of under 1 eV in the volume is within the method's error, so even its sign is unsure."]}, "run_times": {"this_property": ["r²SCAN relaxation in a fixed cell, 7 runs (20 atoms, 150 k-points): from 15 s (2 steps) to 35 s (4 steps) on 16 vCPUs (AMD EPYC), summing to 2.8 min.", "r²SCAN single point with band energies, 3 runs (20 atoms, 36 k-points): from 8 s (bands at 47 k-points) to 10 s (bands at 59 k-points) on 16 vCPUs (AMD EPYC), summing to 26 s.", "Together these used 51 vCPU-minutes."]}}